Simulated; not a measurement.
{"formula": "Na2PaBr6", "space_group": "P4_2/mnm", "property": "band gap", "method": {"name": "HSE06, without phonons or spin–orbit coupling", "program": "dft", "known_error": "We have no test on such magnets, and in our tests on four magnetic dioxides of actinides HSE06 missed the measured gap by 0.3 eV on average."}, "notes": ["Spin–orbit coupling, which is left out, splits a partly filled f shell, and may change this gap markedly.", "The remaining notes are on the crystal's structure and ground state.", "Few compounds of Pa have been made, so a missing competing phase is likelier than usual.", "A partly filled 5f shell has several states in r²SCAN, and a calculation can end in one that is up to 0.1 eV per atom above the lowest, with another gap and another ranking of the magnetic orders.", "r²SCAN puts the filled 5f levels of protactinium too high and the empty ones too low, so the real gap may be much wider than r²SCAN's, as it was by 1.5 to 2 eV in our tests of three dioxides.", "r²SCAN+rVV10 can choose the wrong magnetic order, or give one to a crystal that really has none."], "caution": "The crystal's structure or ground state is in some doubt; see the notes after the results.", "structure": {"cell": {"a": 6.814, "c": 12.814}, "sites": [["Na", "4e", 0, 0, 0.334], ["Pa", "2a", 0, 0, 0], ["Br", "4f", 0.2911, 0.2911, 0], ["Br", "8j", 0.3015, 0.3015, 0.3398]], "relaxed_in": "r²SCAN+rVV10", "starting_structure": "a calculated one from the Open Quantum Materials Database"}, "values": {"band_gap_eV": 3.38, "gap_type": "direct", "valence_top_at": "X", "conduction_bottom_at": "X", "least_direct_gap_eV": 3.38, "band_gap_with_spin_orbit_eV": null}, "ground_state": {"method": "r²SCAN+rVV10", "program": "dft", "energy_above_hull_meV_per_atom": 12, "band_gap_eV": 1.26, "band_gap_with_spin_orbit_eV": 1.03, "magnetic_order": "ferromagnetic", "kind_of_order_is_decided_in_this_method": false}, "notes_on_the_results": {"notes": ["Both edges belong to the majority spin.", "The valence bands are as high at Γ, to within 0.01 eV.", "The conduction bands are as low at A, to within 0.01 eV.", "HSE06 with spin–orbit coupling isn't set up here for magnets. The change that the coupling makes in r²SCAN+rVV10 would leave a gap of 3.15 eV, but what it does to this partly filled shell there needn't hold in HSE06.", "The remaining notes are on the crystal's structure and ground state.", "The crystal lies 12 meV per atom above another structure of this formula, one built by analogy with a form of Li₂UBr₆, in space group P-31c.", "The ground state's moments on protactinium are the spins alone, without the orbital moments that spin–orbit coupling brings. The real moments on protactinium, and their order, may be quite different, or they may vanish.", "The magnetic order is undecided, since the lowest states are too close to rank with confidence."]}, "run_times": {"this_property": ["HSE06 single point with band energies (18 atoms, 18 k-points, bands at 5 k-points, spin-polarised): 7.4 min on 16 vCPUs (Intel Xeon).", "HSE06 single point with band energies (18 atoms, 18 k-points, bands at 5 k-points, spin-polarised): 4.2 min on 32 vCPUs (Intel Xeon).", "PBEsol+U single point, 2 runs (18 atoms, 8 k-points, spin-polarised): 17 to 21 s each on 4 vCPUs (Intel Xeon).", "PBEsol+U search for the lowest filling of the orbitals (18 atoms, 8 k-points, spin-polarised, light settings): 58 s on 4 vCPUs (Intel Xeon).", "Together these used 4.3 vCPU-hours."]}}